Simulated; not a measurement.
{"material": "amorphous Ba₀.₈Ta₀.₂O₁.₃ on GaN", "family": "amorphous insulators on GaN and silicon carbide", "design": {"channel": "GaN", "host": "Ba", "guest": "Ta", "share": 0.2, "nitrogen": 0}, "what": "one periodic stack of amorphous Ba₀.₈Ta₀.₂O₁.₃ and GaN(0001), with two interfaces", "formula": "Ba32Ga120Ta8H18N120O61", "method": "Quenched from the melt with the learned potential PET-MAD, and partly relaxed in r²SCAN with the channel's inner planes held. The barriers use this stack's line-up, HSE06 edges for the channel, and dielectric-dependent PBE0 edges for the vibrating glass. The channel is two mirrored halves, whose backs are capped with hydrogen and face each other across a gap.", "check_against_measurements": {"summary": "Barriers for holes were compared with 18 photoemission values from three groups, mostly of simple oxides on GaN. A change of insulator within one group's values was 0.63 eV off, against 1.03 eV for predicting no change, but among the metal oxides alone it was hardly better than predicting no change. Barriers for electrons failed the same check (1.6 eV off, no better than no change), and oxynitrides, the interface's own dipole and the other properties are unchecked.", "properties": {"barrier for holes": {"bar": "missed, with an error in a change of 0.63 eV, where 0.5 was allowed and predicting no change gives 1.03", "least_change_taken_as_resolved": "0.65 eV"}}, "failed": {"barrier for electrons": "an error in a change of 1.63 eV, against a bar of 0.50 and 1.60 for predicting no change"}}, "known_limit": "Against 12 measured cases on GaN and SiC, ten of this method's conduction edges were within about 0.8 eV, as often high as low. MgO's was about 3 eV too low, and that of an oxide of Al and Ti 1.5 eV too high. So a change in the barrier for electrons between insulators was no better than predicting none.", "caveats": ["By our own rule, a cell is partly crystallised if its cations' strongest Bragg peak is over half a perfect crystal's. Glassy ones have 0.15 to 0.4 of it, and some lie between.", "The hybrid's gaps of these glasses can miss those of real films by about 2 eV either way. Silica's is 9.9 eV against a measured 8.9 (Afanas'ev and Stesmans, 2000), and MgO's barriers on GaN are 2.3 eV for holes and 0.1 for electrons, against a measured 1.2 and 2.8 (Supardan and colleagues, 2019)."], "quench_ps": 13.8, "partly_crystallised": false, "strongest_bragg_peak_of_the_cations": 0.316, "barriers_ev": {"electrons": 1.104, "holes": 0.492}, "r2scan_gap_at_one_k_point_ev": 2.06, "largest_force_left_ev_angstrom": 0.193, "structure_from_learned_potential": {"lattice_angstrom": [[9.567, 5.524, 0.0], [-9.567, 5.524, 0.0], [0.0, 0.0, 51.007]], "sites_fractional": [["Ga", 0.0074, 0.5005, 0.551], ["Ga", 0.1719, 0.8358, 0.5507], ["Ga", 0.9819, 0.9791, 0.5501], ["Ga", 0.1594, 0.326, 0.5511], ["Ga", 0.3388, 0.6641, 0.5425], ["Ga", 0.3321, 0.1641, 0.5532], ["Ga", 0.5055, 0.5198, 0.5477], ["Ga", 0.6524, 0.8124, 0.5511], ["Ga", 0.5067, 0.0016, 0.5521], ["Ga", 0.6651, 0.3503, 0.5527], ["Ga", 0.8442, 0.6909, 0.5471], ["Ga", 0.832, 0.173, 0.5524], ["N", 0.1715, 0.6678, 0.5374], ["N", 0.3402, 0.0027, 0.5388], ["N", 0.1572, 0.1557, 0.54], ["N", 0.3266, 0.4915, 0.5361], ["N", 0.5018, 0.8351, 0.5362], ["N", 0.4941, 0.3405, 0.5389], ["N", 0.6744, 0.6689, 0.5341], ["N", 0.8205, 0.9961, 0.5399], ["N", 0.6672, 0.1785, 0.5397], ["N", 0.8413, 0.5127, 0.5398], ["N", 0.015, 0.8394, 0.5345], ["N", 0.9981, 0.3318, 0.5372], ["Ga", 0.1652, 0.667, 0.4986], ["Ga", 0.3345, 0.0006, 0.5002], ["Ga", 0.1658, 0.1645, 0.5005], ["Ga", 0.3318, 0.4966, 0.4978], ["Ga", 0.5024, 0.8362, 0.4982], ["Ga", 0.499, 0.3332, 0.5001], ["Ga", 0.6676, 0.6672, 0.4971], ["Ga", 0.8315, 0.0001, 0.5003], ["Ga", 0.667, 0.1687, 0.5006], ["Ga", 0.834, 0.501, 0.5002], ["Ga", 0.0023, 0.8346, 0.4976], ["Ga", 0.9996, 0.3327, 0.4994], ["N", 0.0, 0.5, 0.4866], ["N", 0.1667, 0.8333, 0.4866], ["N", 0.0, 0.0, 0.4866], ["N", 0.1667, 0.3333, 0.4866], ["N", 0.3333, 0.6667, 0.4866], ["N", 0.3333, 0.1667, 0.4866], ["N", 0.5, 0.5, 0.4866], ["N", 0.6667, 0.8333, 0.4866], ["N", 0.5, 0.0, 0.4866], ["N", 0.6667, 0.3333, 0.4866], ["N", 0.8333, 0.6667, 0.4866], ["N", 0.8333, 0.1667, 0.4866], ["Ga", 0.0, 0.5, 0.4482], ["Ga", 0.1667, 0.8333, 0.4482], ["Ga", 0.0, 0.0, 0.4482], ["Ga", 0.1667, 0.3333, 0.4482], ["Ga", 0.3333, 0.6667, 0.4482], ["Ga", 0.3333, 0.1667, 0.4482], ["Ga", 0.5, 0.5, 0.4482], ["Ga", 0.6667, 0.8333, 0.4482], ["Ga", 0.5, 0.0, 0.4482], ["Ga", 0.6667, 0.3333, 0.4482], ["Ga", 0.8333, 0.6667, 0.4482], ["Ga", 0.8333, 0.1667, 0.4482], ["N", 0.1667, 0.6667, 0.4357], ["N", 0.3333, 1.0, 0.4357], ["N", 0.1667, 0.1667, 0.4357], ["N", 0.3333, 0.5, 0.4357], ["N", 0.5, 0.8333, 0.4357], ["N", 0.5, 0.3333, 0.4357], ["N", 0.6667, 0.6667, 0.4357], ["N", 0.8333, 1.0, 0.4357], ["N", 0.6667, 0.1667, 0.4357], ["N", 0.8333, 0.5, 0.4357], ["N", 0.0, 0.8333, 0.4357], ["N", 1.0, 0.3333, 0.4357], ["Ga", 0.1667, 0.6667, 0.3973], ["Ga", 0.3333, 1.0, 0.3973], ["Ga", 0.1667, 0.1667, 0.3973], ["Ga", 0.3333, 0.5, 0.3973], ["Ga", 0.5, 0.8333, 0.3973], ["Ga", 0.5, 0.3333, 0.3973], ["Ga", 0.6667, 0.6667, 0.3973], ["Ga", 0.8333, 1.0, 0.3973], ["Ga", 0.6667, 0.1667, 0.3973], ["Ga", 0.8333, 0.5, 0.3973], ["Ga", 0.0, 0.8333, 0.3973], ["Ga", 1.0, 0.3333, 0.3973], ["N", 0.0, 0.5, 0.3848], ["N", 0.1667, 0.8333, 0.3848], ["N", 0.0, 0.0, 0.3848], ["N", 0.1667, 0.3333, 0.3848], ["N", 0.3333, 0.6667, 0.3848], ["N", 0.3333, 0.1667, 0.3848], ["N", 0.5, 0.5, 0.3848], ["N", 0.6667, 0.8333, 0.3848], ["N", 0.5, 0.0, 0.3848], ["N", 0.6667, 0.3333, 0.3848], ["N", 0.8333, 0.6667, 0.3848], ["N", 0.8333, 0.1667, 0.3848], ["Ga", 0.0, 0.5, 0.3464], ["Ga", 0.1667, 0.8333, 0.3464], ["Ga", 0.0, 0.0, 0.3464], ["Ga", 0.1667, 0.3333, 0.3464], ["Ga", 0.3333, 0.6667, 0.3464], ["Ga", 0.3333, 0.1667, 0.3464], ["Ga", 0.5, 0.5, 0.3464], ["Ga", 0.6667, 0.8333, 0.3464], ["Ga", 0.5, 0.0, 0.3464], ["Ga", 0.6667, 0.3333, 0.3464], ["Ga", 0.8333, 0.6667, 0.3464], ["Ga", 0.8333, 0.1667, 0.3464], ["N", 0.1667, 0.6667, 0.3338], ["N", 0.3333, 1.0, 0.3338], ["N", 0.1667, 0.1667, 0.3338], ["N", 0.3333, 0.5, 0.3338], ["N", 0.5, 0.8333, 0.3338], ["N", 0.5, 0.3333, 0.3338], ["N", 0.6667, 0.6667, 0.3338], ["N", 0.8333, 1.0, 0.3338], ["N", 0.6667, 0.1667, 0.3338], ["N", 0.8333, 0.5, 0.3338], ["N", 0.0, 0.8333, 0.3338], ["N", 1.0, 0.3333, 0.3338], ["H", 0.3333, 1.0, 0.3139], ["H", 0.1667, 0.1667, 0.3139], ["H", 0.3333, 0.5, 0.3139], ["H", 0.5, 0.8333, 0.3139], ["H", 0.6667, 0.6667, 0.3139], ["H", 0.6667, 0.1667, 0.3139], ["H", 0.8333, 0.5, 0.3139], ["H", 0.0, 0.8333, 0.3139], ["H", 1.0, 0.3333, 0.3139], ["Ga", 0.982, 0.4897, 0.0026], ["Ga", 0.16, 0.8316, 0.9983], ["Ga", 0.0011, 0.0014, 0.9981], ["Ga", 0.1488, 0.3225, 0.0008], ["Ga", 0.3273, 0.6613, 0.9992], ["Ga", 0.3444, 0.1656, 0.9972], ["Ga", 0.4961, 0.4997, 0.9999], ["Ga", 0.665, 0.8321, 0.0001], ["Ga", 0.5168, 0.0062, 0.9994], ["Ga", 0.6888, 0.3349, 0.005], ["Ga", 0.8281, 0.6702, 0.002], ["Ga", 0.8523, 0.1936, 0.9977], ["N", 0.1589, 0.6623, 0.01], ["N", 0.3363, 0.9947, 0.0104], ["N", 0.1734, 0.1654, 0.0109], ["N", 0.3245, 0.4925, 0.0115], ["N", 0.4953, 0.828, 0.0119], ["N", 0.5109, 0.3355, 0.0109], ["N", 0.6612, 0.6658, 0.0135], ["N", 0.834, 0.0065, 0.0098], ["N", 0.6753, 0.1655, 0.015], ["N", 0.8339, 0.5131, 0.016], ["N", 0.9986, 0.8354, 0.0127], ["N", 0.0035, 0.3427, 0.0167], ["Ga", 0.1659, 0.6663, 0.0502], ["Ga", 0.334, 0.9994, 0.0497], ["Ga", 0.1678, 0.1659, 0.05], ["Ga", 0.3316, 0.4988, 0.0504], ["Ga", 0.4995, 0.8327, 0.0505], ["Ga", 0.5006, 0.3334, 0.0503], ["Ga", 0.6659, 0.6665, 0.0514], ["Ga", 0.8338, 0.0019, 0.0495], ["Ga", 0.6678, 0.1652, 0.0521], ["Ga", 0.834, 0.5022, 0.0531], ["Ga", 0.0004, 0.8342, 0.0508], ["Ga", 0.9998, 0.3333, 0.053], ["N", 0.0, 0.5, 0.0635], ["N", 0.1667, 0.8333, 0.0635], ["N", 0.0, 0.0, 0.0635], ["N", 0.1667, 0.3333, 0.0635], ["N", 0.3333, 0.6667, 0.0635], ["N", 0.3333, 0.1667, 0.0635], ["N", 0.5, 0.5, 0.0635], ["N", 0.6667, 0.8333, 0.0635], ["N", 0.5, 0.0, 0.0635], ["N", 0.6667, 0.3333, 0.0635], ["N", 0.8333, 0.6667, 0.0635], ["N", 0.8333, 0.1667, 0.0635], ["Ga", 0.0, 0.5, 0.1018], ["Ga", 0.1667, 0.8333, 0.1018], ["Ga", 0.0, 0.0, 0.1018], ["Ga", 0.1667, 0.3333, 0.1018], ["Ga", 0.3333, 0.6667, 0.1018], ["Ga", 0.3333, 0.1667, 0.1018], ["Ga", 0.5, 0.5, 0.1018], ["Ga", 0.6667, 0.8333, 0.1018], ["Ga", 0.5, 0.0, 0.1018], ["Ga", 0.6667, 0.3333, 0.1018], ["Ga", 0.8333, 0.6667, 0.1018], ["Ga", 0.8333, 0.1667, 0.1018], ["N", 0.1667, 0.6667, 0.1144], ["N", 0.3333, 1.0, 0.1144], ["N", 0.1667, 0.1667, 0.1144], ["N", 0.3333, 0.5, 0.1144], ["N", 0.5, 0.8333, 0.1144], ["N", 0.5, 0.3333, 0.1144], ["N", 0.6667, 0.6667, 0.1144], ["N", 0.8333, 1.0, 0.1144], ["N", 0.6667, 0.1667, 0.1144], ["N", 0.8333, 0.5, 0.1144], ["N", 0.0, 0.8333, 0.1144], ["N", 1.0, 0.3333, 0.1144], ["Ga", 0.1667, 0.6667, 0.1528], ["Ga", 0.3333, 1.0, 0.1528], ["Ga", 0.1667, 0.1667, 0.1528], ["Ga", 0.3333, 0.5, 0.1528], ["Ga", 0.5, 0.8333, 0.1528], ["Ga", 0.5, 0.3333, 0.1528], ["Ga", 0.6667, 0.6667, 0.1528], ["Ga", 0.8333, 1.0, 0.1528], ["Ga", 0.6667, 0.1667, 0.1528], ["Ga", 0.8333, 0.5, 0.1528], ["Ga", 0.0, 0.8333, 0.1528], ["Ga", 1.0, 0.3333, 0.1528], ["N", 0.0, 0.5, 0.1653], ["N", 0.1667, 0.8333, 0.1653], ["N", 0.0, 0.0, 0.1653], ["N", 0.1667, 0.3333, 0.1653], ["N", 0.3333, 0.6667, 0.1653], ["N", 0.3333, 0.1667, 0.1653], ["N", 0.5, 0.5, 0.1653], ["N", 0.6667, 0.8333, 0.1653], ["N", 0.5, 0.0, 0.1653], ["N", 0.6667, 0.3333, 0.1653], ["N", 0.8333, 0.6667, 0.1653], ["N", 0.8333, 0.1667, 0.1653], ["Ga", 0.0, 0.5, 0.2037], ["Ga", 0.1667, 0.8333, 0.2037], ["Ga", 0.0, 0.0, 0.2037], ["Ga", 0.1667, 0.3333, 0.2037], ["Ga", 0.3333, 0.6667, 0.2037], ["Ga", 0.3333, 0.1667, 0.2037], ["Ga", 0.5, 0.5, 0.2037], ["Ga", 0.6667, 0.8333, 0.2037], ["Ga", 0.5, 0.0, 0.2037], ["Ga", 0.6667, 0.3333, 0.2037], ["Ga", 0.8333, 0.6667, 0.2037], ["Ga", 0.8333, 0.1667, 0.2037], ["N", 0.1667, 0.6667, 0.2162], ["N", 0.3333, 1.0, 0.2162], ["N", 0.1667, 0.1667, 0.2162], ["N", 0.3333, 0.5, 0.2162], ["N", 0.5, 0.8333, 0.2162], ["N", 0.5, 0.3333, 0.2162], ["N", 0.6667, 0.6667, 0.2162], ["N", 0.8333, 1.0, 0.2162], ["N", 0.6667, 0.1667, 0.2162], ["N", 0.8333, 0.5, 0.2162], ["N", 0.0, 0.8333, 0.2162], ["N", 1.0, 0.3333, 0.2162], ["H", 0.3333, 1.0, 0.2362], ["H", 0.1667, 0.1667, 0.2362], ["H", 0.3333, 0.5, 0.2362], ["H", 0.5, 0.8333, 0.2362], ["H", 0.6667, 0.6667, 0.2362], ["H", 0.6667, 0.1667, 0.2362], ["H", 0.8333, 0.5, 0.2362], ["H", 0.0, 0.8333, 0.2362], ["H", 1.0, 0.3333, 0.2362], ["O", 0.1209, 0.0996, 0.7777], ["O", 0.435, 0.3437, 0.6529], ["Ba", 0.4508, 0.2106, 0.6981], ["O", 0.4805, 0.7585, 0.8011], ["Ba", 0.4725, 0.8157, 0.877], ["O", 0.7723, 0.614, 0.7977], ["O", 0.4832, 0.5078, 0.9637], ["O", 0.2238, 0.0449, 0.7184], ["O", 0.4311, 0.3977, 0.7203], ["O", 0.1037, 0.3369, 0.7827], ["O", 0.5766, 0.3695, 0.901], ["O", 0.4728, 0.0076, 0.794], ["O", 0.518, 0.2538, 0.8471], ["O", 0.8234, 0.6504, 0.7191], ["Ba", 0.0092, 0.9019, 0.6898], ["O", 0.0072, 0.1911, 0.6322], ["O", 0.181, 0.4877, 0.6329], ["O", 0.0156, 0.4287, 0.7065], ["Ba", 0.8302, 0.1971, 0.6806], ["O", 0.2655, 0.8561, 0.6459], ["Ba", 0.7687, 0.9648, 0.6137], ["O", 0.5327, 0.9709, 0.5865], ["O", 0.3501, 0.906, 0.8405], ["Ba", 0.2069, 0.335, 0.6692], ["O", 0.8554, 0.1958, 0.5885], ["Ta", 0.9136, 0.5195, 0.7169], ["Ba", 0.1599, 0.9793, 0.6188], ["Ta", 0.3467, 0.8134, 0.8084], ["O", 0.9012, 0.7195, 0.649], ["O", 0.1952, 0.7737, 0.7861], ["Ba", 0.6188, 0.3832, 0.9485], ["Ba", 0.6736, 0.5632, 0.6755], ["O", 0.0236, 0.2467, 0.9714], ["O", 0.5326, 0.8383, 0.9246], ["Ta", 0.9552, 0.7861, 0.9427], ["Ta", 0.49, 0.6726, 0.9436], ["Ba", 0.6598, 0.1187, 0.8341], ["O", 0.1501, 0.8122, 0.5861], ["O", 0.2261, 0.6305, 0.8271], ["O", 0.5254, 0.6582, 0.5755], ["Ba", 0.3507, 0.4898, 0.8082], ["Ba", 0.2507, 0.4298, 0.877], ["O", 0.6334, 0.9951, 0.6499], ["Ba", 0.068, 0.5001, 0.9327], ["Ba", 0.7371, 0.8221, 0.8164], ["O", 0.8988, 0.8685, 0.9157], ["Ba", 0.711, 0.6318, 0.8841], ["O", 0.8184, 0.5457, 0.8492], ["O", 0.6538, 0.7925, 0.9643], ["O", 0.5042, 0.3738, 0.7974], ["O", 0.8161, 0.6521, 0.9649], ["Ba", 0.4492, 0.8904, 0.6829], ["O", 0.0348, 0.5001, 0.5865], ["Ba", 0.6778, 0.1471, 0.7606], ["O", 0.2777, 0.1647, 0.8882], ["Ta", 0.6734, 0.4685, 0.8214], ["O", 0.8359, 0.3592, 0.977], ["Ba", 0.6095, 0.1846, 0.6156], ["Ta", 0.4622, 0.2114, 0.8819], ["O", 0.6577, 0.3965, 0.5872], ["O", 0.7393, 0.3414, 0.8094], ["O", 0.9984, 0.9976, 0.8246], ["Ta", 0.0228, 0.3465, 0.612], ["O", 0.21, 0.6217, 0.893], ["Ta", 0.0321, 0.1597, 0.8029], ["O", 0.839, 0.1002, 0.7987], ["Ba", 0.0996, 0.8659, 0.7519], ["O", 0.1665, 0.3408, 0.5867], ["O", 0.3749, 0.1712, 0.9617], ["O", 0.6008, 0.0854, 0.7135], ["O", 0.3402, 0.1603, 0.589], ["O", 0.056, 0.2779, 0.9061], ["Ba", 0.7862, 0.0275, 0.9392], ["O", 0.1358, 0.2715, 0.833], ["Ba", 0.8835, 0.6024, 0.6045], ["Ba", 0.3266, 0.1193, 0.8106], ["O", 0.9946, 0.9667, 0.9623], ["O", 0.8386, 0.4371, 0.7499], ["O", 0.4934, 0.0695, 0.8929], ["O", 0.4737, 0.5775, 0.9122], ["O", 0.326, 0.6521, 0.9613], ["Ba", 0.3751, 0.9447, 0.9387], ["O", 0.7225, 0.9267, 0.8606], ["O", 0.9618, 0.6632, 0.9178], ["O", 0.1249, 0.8106, 0.9614], ["O", 0.5869, 0.0409, 0.9661], ["Ba", 0.3199, 0.7448, 0.6065], ["O", 0.5739, 0.554, 0.8405], ["O", 0.7818, 0.4259, 0.6895], ["O", 0.0801, 0.698, 0.7119], ["Ba", 0.4133, 0.4014, 0.6064], ["Ba", 0.9953, 0.4964, 0.7939], ["Ba", 0.6339, 0.5122, 0.7533], ["O", 0.8902, 0.3761, 0.6319], ["Ba", 0.1702, 0.2547, 0.736], ["O", 0.0176, 0.132, 0.6945], ["Ba", 0.9833, 0.0584, 0.8726], ["Ba", 0.0641, 0.6101, 0.661], ["O", 0.8716, 0.8296, 0.5766], ["Ba", 0.0904, 0.6984, 0.8632], ["Ba", 0.1838, 0.2023, 0.939]]}, "structure_after_r2scan": {"lattice_angstrom": [[9.567, 5.524, 0.0], [-9.567, 5.524, 0.0], [0.0, 0.0, 51.007]], "sites_fractional": [["Ga", 0.0091, 0.5014, 0.551], ["Ga", 0.1724, 0.835, 0.5517], ["Ga", 0.9823, 0.9782, 0.5498], ["Ga", 0.1592, 0.326, 0.5508], ["Ga", 0.3444, 0.6634, 0.5441], ["Ga", 0.331, 0.1619, 0.5525], ["Ga", 0.5024, 0.5171, 0.5473], ["Ga", 0.6536, 0.8137, 0.5509], ["Ga", 0.506, 0.0008, 0.5516], ["Ga", 0.6658, 0.3502, 0.5529], ["Ga", 0.8419, 0.6882, 0.5473], ["Ga", 0.8331, 0.1735, 0.5525], ["N", 0.1754, 0.6683, 0.538], ["N", 0.3389, 0.0009, 0.5385], ["N", 0.1567, 0.1553, 0.5397], ["N", 0.3251, 0.4891, 0.5355], ["N", 0.5035, 0.836, 0.5358], ["N", 0.4948, 0.3397, 0.5388], ["N", 0.6722, 0.6675, 0.5342], ["N", 0.8222, 0.997, 0.5398], ["N", 0.668, 0.1785, 0.5397], ["N", 0.842, 0.5124, 0.5397], ["N", 0.0145, 0.8372, 0.5349], ["N", 0.9982, 0.3324, 0.5372], ["Ga", 0.1665, 0.6674, 0.4994], ["Ga", 0.3341, 1.0, 0.5002], ["Ga", 0.1656, 0.1646, 0.5005], ["Ga", 0.3315, 0.4971, 0.4978], ["Ga", 0.5018, 0.8357, 0.4982], ["Ga", 0.4991, 0.3333, 0.5001], ["Ga", 0.6675, 0.6672, 0.4973], ["Ga", 0.8314, 0.0002, 0.5003], ["Ga", 0.6671, 0.1687, 0.5007], ["Ga", 0.8343, 0.5012, 0.5003], ["Ga", 0.0027, 0.8345, 0.4979], ["Ga", 0.9996, 0.3329, 0.4995], ["N", 0.0, 0.5, 0.4866], ["N", 0.1667, 0.8333, 0.4866], ["N", 0.0, 0.0, 0.4866], ["N", 0.1667, 0.3333, 0.4866], ["N", 0.3333, 0.6667, 0.4866], ["N", 0.3333, 0.1667, 0.4866], ["N", 0.5, 0.5, 0.4866], ["N", 0.6667, 0.8333, 0.4866], ["N", 0.5, 0.0, 0.4866], ["N", 0.6667, 0.3333, 0.4866], ["N", 0.8333, 0.6667, 0.4866], ["N", 0.8333, 0.1667, 0.4866], ["Ga", 0.0, 0.5, 0.4482], ["Ga", 0.1667, 0.8333, 0.4482], ["Ga", 0.0, 0.0, 0.4482], ["Ga", 0.1667, 0.3333, 0.4482], ["Ga", 0.3333, 0.6667, 0.4482], ["Ga", 0.3333, 0.1667, 0.4482], ["Ga", 0.5, 0.5, 0.4482], ["Ga", 0.6667, 0.8333, 0.4482], ["Ga", 0.5, 0.0, 0.4482], ["Ga", 0.6667, 0.3333, 0.4482], ["Ga", 0.8333, 0.6667, 0.4482], ["Ga", 0.8333, 0.1667, 0.4482], ["N", 0.1667, 0.6667, 0.4357], ["N", 0.3333, 1.0, 0.4357], ["N", 0.1667, 0.1667, 0.4357], ["N", 0.3333, 0.5, 0.4357], ["N", 0.5, 0.8333, 0.4357], ["N", 0.5, 0.3333, 0.4357], ["N", 0.6667, 0.6667, 0.4357], ["N", 0.8333, 1.0, 0.4357], ["N", 0.6667, 0.1667, 0.4357], ["N", 0.8333, 0.5, 0.4357], ["N", 0.0, 0.8333, 0.4357], ["N", 1.0, 0.3333, 0.4357], ["Ga", 0.1667, 0.6667, 0.3973], ["Ga", 0.3333, 1.0, 0.3973], ["Ga", 0.1667, 0.1667, 0.3973], ["Ga", 0.3333, 0.5, 0.3973], ["Ga", 0.5, 0.8333, 0.3973], ["Ga", 0.5, 0.3333, 0.3973], ["Ga", 0.6667, 0.6667, 0.3973], ["Ga", 0.8333, 1.0, 0.3973], ["Ga", 0.6667, 0.1667, 0.3973], ["Ga", 0.8333, 0.5, 0.3973], ["Ga", 0.0, 0.8333, 0.3973], ["Ga", 1.0, 0.3333, 0.3973], ["N", 0.0, 0.5, 0.3848], ["N", 0.1667, 0.8333, 0.3848], ["N", 0.0, 0.0, 0.3848], ["N", 0.1667, 0.3333, 0.3848], ["N", 0.3333, 0.6667, 0.3848], ["N", 0.3333, 0.1667, 0.3848], ["N", 0.5, 0.5, 0.3848], ["N", 0.6667, 0.8333, 0.3848], ["N", 0.5, 0.0, 0.3848], ["N", 0.6667, 0.3333, 0.3848], ["N", 0.8333, 0.6667, 0.3848], ["N", 0.8333, 0.1667, 0.3848], ["Ga", 0.0, 0.5, 0.3464], ["Ga", 0.1667, 0.8333, 0.3464], ["Ga", 0.0, 0.0, 0.3464], ["Ga", 0.1667, 0.3333, 0.3464], ["Ga", 0.3333, 0.6667, 0.3464], ["Ga", 0.3333, 0.1667, 0.3464], ["Ga", 0.5, 0.5, 0.3464], ["Ga", 0.6667, 0.8333, 0.3464], ["Ga", 0.5, 0.0, 0.3464], ["Ga", 0.6667, 0.3333, 0.3464], ["Ga", 0.8333, 0.6667, 0.3464], ["Ga", 0.8333, 0.1667, 0.3464], ["N", 0.1667, 0.6667, 0.3338], ["N", 0.3333, 1.0, 0.3338], ["N", 0.1667, 0.1667, 0.3338], ["N", 0.3333, 0.5, 0.3338], ["N", 0.5, 0.8333, 0.3338], ["N", 0.5, 0.3333, 0.3338], ["N", 0.6667, 0.6667, 0.3338], ["N", 0.8333, 1.0, 0.3338], ["N", 0.6667, 0.1667, 0.3338], ["N", 0.8333, 0.5, 0.3338], ["N", 0.0, 0.8333, 0.3338], ["N", 1.0, 0.3333, 0.3338], ["H", 0.3333, 1.0, 0.3139], ["H", 0.1667, 0.1667, 0.3139], ["H", 0.3333, 0.5, 0.3139], ["H", 0.5, 0.8333, 0.3139], ["H", 0.6667, 0.6667, 0.3139], ["H", 0.6667, 0.1667, 0.3139], ["H", 0.8333, 0.5, 0.3139], ["H", 0.0, 0.8333, 0.3139], ["H", 1.0, 0.3333, 0.3139], ["Ga", 0.9799, 0.482, 0.0018], ["Ga", 0.1594, 0.8292, 0.9984], ["Ga", 0.9993, 0.9986, 0.9982], ["Ga", 0.1579, 0.327, 0.9986], ["Ga", 0.327, 0.6594, 0.999], ["Ga", 0.3435, 0.1646, 0.9968], ["Ga", 0.4963, 0.5003, 0.0005], ["Ga", 0.6631, 0.8299, 0.9995], ["Ga", 0.5137, 0.0022, 0.0001], ["Ga", 0.6825, 0.3343, 0.0048], ["Ga", 0.8287, 0.6693, 0.0021], ["Ga", 0.8266, 0.1816, 0.9998], ["N", 0.1568, 0.6581, 0.0098], ["N", 0.3348, 0.9924, 0.0103], ["N", 0.1722, 0.1637, 0.0105], ["N", 0.3264, 0.4943, 0.0123], ["N", 0.4946, 0.8255, 0.0122], ["N", 0.5078, 0.335, 0.0112], ["N", 0.6627, 0.6664, 0.0136], ["N", 0.8309, 0.0058, 0.0096], ["N", 0.6637, 0.1647, 0.0164], ["N", 0.8339, 0.5095, 0.0154], ["N", 0.9989, 0.8338, 0.0128], ["N", 0.9987, 0.3299, 0.0147], ["Ga", 0.1656, 0.6658, 0.0499], ["Ga", 0.3337, 0.9993, 0.0496], ["Ga", 0.1677, 0.1663, 0.0495], ["Ga", 0.3315, 0.4989, 0.0505], ["Ga", 0.4993, 0.8321, 0.0505], ["Ga", 0.5001, 0.3333, 0.0504], ["Ga", 0.6659, 0.6666, 0.0513], ["Ga", 0.8333, 0.0014, 0.0496], ["Ga", 0.6665, 0.1656, 0.0531], ["Ga", 0.8341, 0.502, 0.0527], ["Ga", 0.0004, 0.834, 0.0508], ["Ga", 0.0003, 0.3324, 0.0518], ["N", 0.0, 0.5, 0.0635], ["N", 0.1667, 0.8333, 0.0635], ["N", 0.0, 0.0, 0.0635], ["N", 0.1667, 0.3333, 0.0635], ["N", 0.3333, 0.6667, 0.0635], ["N", 0.3333, 0.1667, 0.0635], ["N", 0.5, 0.5, 0.0635], ["N", 0.6667, 0.8333, 0.0635], ["N", 0.5, 0.0, 0.0635], ["N", 0.6667, 0.3333, 0.0635], ["N", 0.8333, 0.6667, 0.0635], ["N", 0.8333, 0.1667, 0.0635], ["Ga", 0.0, 0.5, 0.1018], ["Ga", 0.1667, 0.8333, 0.1018], ["Ga", 0.0, 0.0, 0.1018], ["Ga", 0.1667, 0.3333, 0.1018], ["Ga", 0.3333, 0.6667, 0.1018], ["Ga", 0.3333, 0.1667, 0.1018], ["Ga", 0.5, 0.5, 0.1018], ["Ga", 0.6667, 0.8333, 0.1018], ["Ga", 0.5, 0.0, 0.1018], ["Ga", 0.6667, 0.3333, 0.1018], ["Ga", 0.8333, 0.6667, 0.1018], ["Ga", 0.8333, 0.1667, 0.1018], ["N", 0.1667, 0.6667, 0.1144], ["N", 0.3333, 1.0, 0.1144], ["N", 0.1667, 0.1667, 0.1144], ["N", 0.3333, 0.5, 0.1144], ["N", 0.5, 0.8333, 0.1144], ["N", 0.5, 0.3333, 0.1144], ["N", 0.6667, 0.6667, 0.1144], ["N", 0.8333, 1.0, 0.1144], ["N", 0.6667, 0.1667, 0.1144], ["N", 0.8333, 0.5, 0.1144], ["N", 0.0, 0.8333, 0.1144], ["N", 1.0, 0.3333, 0.1144], ["Ga", 0.1667, 0.6667, 0.1528], ["Ga", 0.3333, 1.0, 0.1528], ["Ga", 0.1667, 0.1667, 0.1528], ["Ga", 0.3333, 0.5, 0.1528], ["Ga", 0.5, 0.8333, 0.1528], ["Ga", 0.5, 0.3333, 0.1528], ["Ga", 0.6667, 0.6667, 0.1528], ["Ga", 0.8333, 1.0, 0.1528], ["Ga", 0.6667, 0.1667, 0.1528], ["Ga", 0.8333, 0.5, 0.1528], ["Ga", 0.0, 0.8333, 0.1528], ["Ga", 1.0, 0.3333, 0.1528], ["N", 0.0, 0.5, 0.1653], ["N", 0.1667, 0.8333, 0.1653], ["N", 0.0, 0.0, 0.1653], ["N", 0.1667, 0.3333, 0.1653], ["N", 0.3333, 0.6667, 0.1653], ["N", 0.3333, 0.1667, 0.1653], ["N", 0.5, 0.5, 0.1653], ["N", 0.6667, 0.8333, 0.1653], ["N", 0.5, 0.0, 0.1653], ["N", 0.6667, 0.3333, 0.1653], ["N", 0.8333, 0.6667, 0.1653], ["N", 0.8333, 0.1667, 0.1653], ["Ga", 0.0, 0.5, 0.2037], ["Ga", 0.1667, 0.8333, 0.2037], ["Ga", 0.0, 0.0, 0.2037], ["Ga", 0.1667, 0.3333, 0.2037], ["Ga", 0.3333, 0.6667, 0.2037], ["Ga", 0.3333, 0.1667, 0.2037], ["Ga", 0.5, 0.5, 0.2037], ["Ga", 0.6667, 0.8333, 0.2037], ["Ga", 0.5, 0.0, 0.2037], ["Ga", 0.6667, 0.3333, 0.2037], ["Ga", 0.8333, 0.6667, 0.2037], ["Ga", 0.8333, 0.1667, 0.2037], ["N", 0.1667, 0.6667, 0.2162], ["N", 0.3333, 1.0, 0.2162], ["N", 0.1667, 0.1667, 0.2162], ["N", 0.3333, 0.5, 0.2162], ["N", 0.5, 0.8333, 0.2162], ["N", 0.5, 0.3333, 0.2162], ["N", 0.6667, 0.6667, 0.2162], ["N", 0.8333, 1.0, 0.2162], ["N", 0.6667, 0.1667, 0.2162], ["N", 0.8333, 0.5, 0.2162], ["N", 0.0, 0.8333, 0.2162], ["N", 1.0, 0.3333, 0.2162], ["H", 0.3333, 1.0, 0.2362], ["H", 0.1667, 0.1667, 0.2362], ["H", 0.3333, 0.5, 0.2362], ["H", 0.5, 0.8333, 0.2362], ["H", 0.6667, 0.6667, 0.2362], ["H", 0.6667, 0.1667, 0.2362], ["H", 0.8333, 0.5, 0.2362], ["H", 0.0, 0.8333, 0.2362], ["H", 1.0, 0.3333, 0.2362], ["O", 0.1054, 0.0739, 0.7758], ["O", 0.396, 0.2867, 0.6502], ["Ba", 0.4257, 0.1644, 0.6922], ["O", 0.4717, 0.7572, 0.8086], ["Ba", 0.4615, 0.7907, 0.8756], ["O", 0.7294, 0.5742, 0.7954], ["O", 0.4848, 0.5073, 0.9646], ["O", 0.1997, 0.0386, 0.7139], ["O", 0.4161, 0.3865, 0.7116], ["O", 0.0829, 0.3098, 0.7809], ["O", 0.5774, 0.3462, 0.8997], ["O", 0.4189, 0.97, 0.7906], ["O", 0.5143, 0.2272, 0.8456], ["O", 0.7616, 0.6153, 0.7163], ["Ba", 0.9571, 0.8798, 0.6926], ["O", 0.0098, 0.1957, 0.632], ["O", 0.1869, 0.4879, 0.6331], ["O", 0.9886, 0.4409, 0.7016], ["Ba", 0.8198, 0.2009, 0.6789], ["O", 0.3007, 0.8555, 0.6482], ["Ba", 0.8017, 0.9686, 0.6137], ["O", 0.5295, 0.9697, 0.5858], ["O", 0.2995, 0.8719, 0.839], ["Ba", 0.1908, 0.3129, 0.6689], ["O", 0.8586, 0.1984, 0.5885], ["Ta", 0.8687, 0.5075, 0.7143], ["Ba", 0.1884, 0.9851, 0.6241], ["Ta", 0.313, 0.7794, 0.8084], ["O", 0.9513, 0.7699, 0.6468], ["O", 0.1774, 0.7101, 0.7815], ["Ba", 0.623, 0.3938, 0.9468], ["Ba", 0.6012, 0.5192, 0.6775], ["O", 0.0979, 0.3015, 0.9649], ["O", 0.5343, 0.8296, 0.9233], ["Ta", 0.9612, 0.775, 0.9427], ["Ta", 0.4896, 0.666, 0.9436], ["Ba", 0.6297, 0.0802, 0.8281], ["O", 0.1511, 0.8136, 0.5872], ["O", 0.1967, 0.5961, 0.8267], ["O", 0.5091, 0.6561, 0.5741], ["Ba", 0.3309, 0.4685, 0.8067], ["Ba", 0.2452, 0.4006, 0.8754], ["O", 0.6531, 0.9839, 0.6484], ["Ba", 0.0655, 0.4655, 0.9321], ["Ba", 0.7276, 0.7914, 0.8154], ["O", 0.9311, 0.8707, 0.9148], ["Ba", 0.6994, 0.6165, 0.8813], ["O", 0.7964, 0.5163, 0.8455], ["O", 0.6539, 0.788, 0.9638], ["O", 0.4673, 0.3349, 0.7969], ["O", 0.8171, 0.6503, 0.9656], ["Ba", 0.4761, 0.8582, 0.6797], ["O", 0.0373, 0.5031, 0.5866], ["Ba", 0.6487, 0.1199, 0.7577], ["O", 0.277, 0.1541, 0.8845], ["Ta", 0.6418, 0.4302, 0.82], ["O", 0.8298, 0.3443, 0.9771], ["Ba", 0.6226, 0.1816, 0.6145], ["Ta", 0.4595, 0.1906, 0.8805], ["O", 0.6598, 0.3962, 0.5874], ["O", 0.7053, 0.3029, 0.8055], ["O", 0.9858, 0.9729, 0.8226], ["Ta", 0.028, 0.3533, 0.612], ["O", 0.2097, 0.5948, 0.8919], ["Ta", 0.0165, 0.1343, 0.8005], ["O", 0.8208, 0.071, 0.7975], ["Ba", 0.156, 0.8756, 0.7499], ["O", 0.1681, 0.3437, 0.5863], ["O", 0.3842, 0.1698, 0.9618], ["O", 0.5724, 0.0532, 0.712], ["O", 0.3374, 0.1574, 0.588], ["O", 0.0401, 0.2449, 0.904], ["Ba", 0.791, 0.0152, 0.9375], ["O", 0.1298, 0.2455, 0.8301], ["Ba", 0.8906, 0.6107, 0.6055], ["Ba", 0.2881, 0.089, 0.8149], ["O", 0.9825, 0.9588, 0.963], ["O", 0.8005, 0.4096, 0.7463], ["O", 0.4796, 0.0415, 0.8914], ["O", 0.4768, 0.5645, 0.9131], ["O", 0.3307, 0.6572, 0.9614], ["Ba", 0.3898, 0.9416, 0.9396], ["O", 0.7131, 0.8583, 0.8628], ["O", 0.9452, 0.6326, 0.9206], ["O", 0.1338, 0.8183, 0.961], ["O", 0.6035, 0.0373, 0.9682], ["Ba", 0.327, 0.7416, 0.6057], ["O", 0.5409, 0.5088, 0.8405], ["O", 0.7344, 0.4008, 0.6874], ["O", 0.0303, 0.6953, 0.7126], ["Ba", 0.4081, 0.3885, 0.6057], ["Ba", 0.9657, 0.4635, 0.7906], ["Ba", 0.5912, 0.4647, 0.7522], ["O", 0.8964, 0.3822, 0.6321], ["Ba", 0.1567, 0.2329, 0.7343], ["O", 0.9882, 0.1294, 0.6968], ["Ba", 0.9742, 0.0309, 0.871], ["Ba", 0.0741, 0.625, 0.6626], ["O", 0.8609, 0.8228, 0.5758], ["Ba", 0.0693, 0.6553, 0.863], ["Ba", 0.1804, 0.1727, 0.9362]]}, "definitions": "The barrier for holes is the channel's valence edge less the insulator's, and that for electrons is the insulator's conduction edge less the channel's. By our own rule, the glass's valence edge passes over one filled level for every 20 anions, which in oxides usually puts it 0.2 to 0.7 eV under the highest, and with nitrogen can put it further. Its conduction edge passes over up to as many empty levels that are spread over fewer than ten atoms.", "run_times": ["r²SCAN and HSE06 on the channel's crystal (4 atoms): 11 s on 16 vCPUs (Intel Xeon).", "melt, quench and vibrations of the glass with PET-MAD, 6 runs (92 atoms): 702 to 2,496 s each on 4 vCPUs (AMD EPYC, Intel Xeon).", "r²SCAN relaxation of the glass in the DFT code, 6 runs (92 atoms): 382 to 1,704 s each on 16 vCPUs (Intel Xeon).", "levels of the glass in the DFT code, once with HSE06 and twice with dielectric-dependent PBE0, 6 runs (92 atoms): 445 to 846 s each on 16 vCPUs (Intel Xeon).", "melt and quench of the insulator on the channel with PET-MAD, 10 runs (269 atoms): 877 to 1,383 s each on 16 vCPUs (AMD EPYC, Intel Xeon).", "r²SCAN relaxation of the stack in the DFT code, 10 runs (359 atoms): 505 to 1,134 s each on 16 vCPUs (Intel Xeon)."]}